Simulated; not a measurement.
{"formula": "MnIn(BF4)2", "space_group": "P-3m1", "property": "altermagnetism and spin splitting", "method": {"name": "r²SCAN+U (U = 1.7 eV on Mn)", "program": "dft", "known_error": "Its classing of a given order agreed with a second analysis for all 137 antiferromagnets in our tests, so it is as sure as the calculated order and structure."}, "notes": ["These values belong to the calculated collinear order, which may well not be the real one, and another order would have others.", "The remaining notes are on the crystal's structure and ground state.", "In our tests on five chlorides and bromides, the gap in r²SCAN with a U was up to 1.5 eV too narrow. We have tested no fluoride, whose gap may be several eV too narrow.", "r²SCAN+U can choose the wrong magnetic order, or give one to a crystal that really has none."], "values": {"is_altermagnet": false, "largest_spin_moment_within_a_sphere_μB": 4.21}, "structure": {"cell": {"a": 5.949, "c": 6.267}, "sites": [["Mn", "1a", 0, 0, 0], ["In", "1b", 0, 0, 0.5], ["B", "2d", "1/3", "2/3", 0.206], ["F", "2d", "1/3", "2/3", 0.426], ["F", "6i", 0.2053, 0.7947, 0.1276]], "relaxed_in": "r²SCAN+U (U = 1.7 eV on Mn)", "starting_structure": "a calculated one from the Alexandria database"}, "ground_state": {"method": "r²SCAN+U", "program": "dft", "energy_above_hull_meV_per_atom": 179, "magnetic_order": "antiferromagnetic"}, "notes_on_the_results": {"notes": ["In the calculated order, spins are opposed in 2/3 of the Mn–Mn pairs at 5.95 Å and in none at 6.27 Å. The real crystal's pattern can be another.", "It isn't an altermagnet, since a translation takes one spin's atoms to the other's, which makes the two spins' bands the same at every k-point. None of the orders that were searched is one."]}}